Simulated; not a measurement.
{"formula": "TaFeCoIn", "space_group": "F-43m", "property": "relaxed structure and formation energy", "method": {"name": "r²SCAN", "program": "dft", "known_error": "On magnetic metals in our tests, it missed measured formation enthalpies by 0.08 eV per atom and volumes by 2% on average. Its competing phases and elements may have used any of our builds. Put on one zero, their energies agreed within 0.13 meV per atom in nine of ten, but about one magnetic run in fifty ended in another state."}, "notes": ["A learned potential took the relaxation's first steps, and DFT finished it. No distortion of lower symmetry was looked for, except any that an order of spins or orbitals brings, so the crystal may be unstable against one.", "The values with spin–orbit coupling rest on a further run, with no atom moved and the spins started along c. All the others leave it out.", "The hull is built from a list of measured and predicted phases of these elements, in the same method. Most of those were relaxed by a learned potential and then loosely by DFT, which in a few left the potential's cell as it was.", "In our tests the cohesive energies of 22 transition metals missed by 0.4 eV per atom on average, and a compound carries its elements' errors in proportion.", "The states at the Fermi level are averaged over about 0.1 eV.", "Our list of phases has no other structure of this formula, so none was compared.", "r²SCAN puts the magnetic metals Cr, Fe and Co too low in energy beside many of their compounds, so one that has been made can seem unstable, most of all where that element is among its competing phases. In our tests, the formation energies of CoSb, Co₂P, Zr₂Co, HfCo₂, FeGe, FeSi and Cr₃Si lay about 0.1 to 0.2 eV per atom above measured ones, but those of Pt's alloys with Cr or Fe (CrPt₃, FePt, FePt₃ and Fe₃Pt) lay about as far below.", "r²SCAN can give a metal moments that are too large, or that the real one lacks, and can choose the wrong order."], "caution": "Some of these results are doubtful; see the notes after them.", "values": {"formation_energy_eV_per_atom": -0.04, "energy_above_hull_meV_per_atom": 94, "cohesive_energy_eV_per_atom": 4.98, "band_gap_eV": 0.0, "states_at_fermi_level_per_eV_per_atom": 0.35, "unenhanced_sommerfeld_coefficient_mJ_per_K2_per_mol_of_atoms": 0.83, "density_g_per_cm3": 11.66, "volume_Å3_per_atom": 14.62, "magnetic_order": "antiferromagnetic", "kind_of_order_is_decided_in_this_method": true, "net_moment_μB_per_formula_unit": 0.0, "formation_energy_with_spin_orbit_eV_per_atom": -0.042, "band_gap_with_spin_orbit_eV": 0.0, "states_at_fermi_level_with_spin_orbit_per_eV_per_atom": 0.35, "dimensions_of_bonding": 3, "is_polar": false, "nearest_neighbours_Å": {"Fe–In": 2.67, "Ta–Co": 2.67, "Ta–Fe": 2.67}, "neighbours": {"Ta": "4 Fe at 2.67 Å, 4 Co at 2.67 Å and 6 In at 3.08 Å", "Fe": "4 In at 2.67 Å, 4 Ta at 2.67 Å and 6 Co at 3.08 Å", "Co": "4 Ta at 2.67 Å, 4 In at 2.67 Å and 6 Fe at 3.08 Å", "In": "4 Fe at 2.67 Å, 4 Co at 2.67 Å and 6 Ta at 3.08 Å"}, "lowest_mixture_of_other_formulas": [{"formula": "Fe9Co7", "space_group": "Pm-3m", "share_of_atoms": 0.342, "formation_energy_eV_per_atom": -0.205, "structure_is_from": "the Materials Project"}, {"formula": "Ta2Co", "space_group": "I4/mcm", "share_of_atoms": 0.301, "formation_energy_eV_per_atom": -0.18, "structure_is_from": "the Materials Project"}, {"formula": "In", "share_of_atoms": 0.25}, {"formula": "Ta6Fe7", "space_group": "R-3m", "share_of_atoms": 0.107, "formation_energy_eV_per_atom": -0.094, "structure_is_from": "the Materials Project"}], "energy_above_that_mixture_meV_per_atom": 94}, "structure": {"cell": {"a": 6.161}, "sites": [["Ta", "4a", 0, 0, 0], ["Fe", "4c", 0.25, 0.25, 0.25], ["Co", "4d", 0.75, 0.75, 0.75], ["In", "4b", 0.5, 0.5, 0.5]], "relaxed_in": "r²SCAN", "before_relaxation": {"source": "a calculated one from the Open Quantum Materials Database", "space_group": "F-43m", "cell": {"a": 6.135}, "sites": [["Ta", "4a", 0, 0, 0], ["Fe", "4c", 0.25, 0.25, 0.25], ["Co", "4d", 0.75, 0.75, 0.75], ["In", "4b", 0.5, 0.5, 0.5]]}}, "notes_on_the_results": {"notes": ["The formation energy is relative to bcc Ta, ferromagnetic bcc Fe, ferromagnetic fcc Co (lower in r²SCAN than its usual form) and tetragonal In.", "In its magnetic order, a distortion strains the crystal by up to 2.0%, which is averaged out in the structure that is given."]}, "run_times": {"relaxation_and_ground_state": ["The learned potential PET-OMat, first guess at the structure, which DFT may not use (4 atoms): 8 s on 4 vCPUs (AMD EPYC).", "r²SCAN single point, 16 runs: from 7 s (4 atoms, 6×6×6 k-mesh, spin-polarised) to 94 s (8 atoms, 512 k-points, spin-polarised, light settings) on 4 vCPUs (Intel Xeon), summing to 9.8 min.", "r²SCAN single point (16 atoms, 256 k-points, spin-polarised, light settings): 24 s on 16 vCPUs (Intel Xeon).", "r²SCAN relaxation (4 atoms, 9×9×9 k-mesh, spin-polarised, 12 steps): 26 s on 4 vCPUs (Intel Xeon).", "r²SCAN relaxation, 2 runs (spin-polarised): 20 s (4 atoms, 15×15×15 k-mesh, 7 steps) and 37 s (8 atoms, 360 k-points, 6 steps) on 16 vCPUs (Intel Xeon).", "r²SCAN single point, 3 runs (4 atoms, spin-polarised, light settings): from 17 s to 28 s (both of those: 9×9×9 k-mesh) on 4 vCPUs (Intel Xeon), summing to 67 s.", "r²SCAN single point with band energies (8 atoms, 720 k-points, bands at 186 k-points, spin-polarised): 37 s on 16 vCPUs (Intel Xeon).", "r²SCAN single point with density of states (8 atoms, 245 k-points, 1,960-point k-mesh for the density of states, spin-polarised): 20 s on 16 vCPUs (Intel Xeon).", "r²SCAN+SOC single point with density of states (8 atoms, 245 k-points, 1,960-point k-mesh for the density of states): 40 s on 16 vCPUs (Intel Xeon).", "Together these used 94 vCPU-minutes."]}}